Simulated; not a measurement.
{"formula": "Mg5Ir4Sn", "space_group": "C2/m", "property": "plasma frequency and Fermi velocity", "method": {"name": "r²SCAN", "program": "The DFT code and BoltzTraP2 26.3.1", "known_error": "In our tests on 28 metals, its plasma frequencies missed the measured ones by 13% in the median and were mostly too high, most of all in the magnets Fe and FeSn, at 1.7 and 2.6 times the measured."}, "notes": ["BoltzTraP2 interpolated the bands from 2731 irreducible k-points. The sums over the Fermi surface are at 300 K, without spin–orbit coupling. The plasma frequency is Drude's, unscreened. All electrons are taken to have one mean free path λ, which isn't calculated. Correlations that make electrons heavier are left out."], "structure": {"cell": {"a": 13.757, "b": 4.411, "c": 5.503, "beta": 108.2}, "sites": [["Mg", "2a", 0, 0, 0], ["Mg", "4i", 0.2099, 0, 0.3087], ["Mg", "4i", 0.3887, 0, 0.1027], ["Ir", "4i", 0.1975, 0, 0.7936], ["Ir", "4i", 0.4066, 0, 0.6197], ["Sn", "2c", 0, 0, 0.5]], "relaxed_in": "r²SCAN", "starting_structure": "a calculated one from the Alexandria database"}, "values": {"plasma_frequency_eV": 4.1, "rms_fermi_velocity_1e5_m_per_s": 5.45, "resistivity_times_mean_free_path_1e-16_ohm_m2": 17.2, "lowest_plasma_frequency_eV": 3.65, "highest_plasma_frequency_eV": 4.32, "resistivity_times_mean_free_path_along_best_axis_1e-16_ohm_m2": 14.9, "resistivity_times_mean_free_path_along_worst_axis_1e-16_ohm_m2": 20.6}, "ground_state": {"method": "r²SCAN", "program": "dft", "energy_above_hull_meV_per_atom": 87, "magnetic_order": "none"}, "notes_on_the_results": {"notes": ["The plasma frequency is 4.32 eV at 5° from a, 4.29 along b and 3.65 at 5° from the normal to the ab plane, with a root mean square of 4.10. On their own k-mesh, these sums have 0.34 states per eV and atom at the Fermi level.", "The resistivity times λ is 14.9 × 10⁻¹⁶ Ω m² at 9° from a, 16.8 along b and 20.6 at 9° from the normal to the ab plane, with a harmonic mean of 17.2."]}, "run_times": {"this_property": ["r²SCAN single point with band energies, 8 runs (10 atoms, 315 k-points): from 9 s (bands at 152 k-points) to 29 s (bands at 1,366 k-points) on 16 vCPUs (AMD EPYC), summing to 2.0 min.", "BoltzTraP2, band interpolation and Boltzmann transport, 4 runs (10 atoms, 5 bands): from 6 s (152 irreducible k-points) to 40 s (2,731 irreducible k-points) on 4 vCPUs (AMD EPYC), summing to 62 s.", "Together these used 36 vCPU-minutes."]}}